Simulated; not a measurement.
{"material": "amorphous Si₃₈H₃₅N₂₇ at 2.098 g/cm³", "nominal_atomic_percent": {"H": 35.0, "N": 27.0, "Si": 38.0}, "how_its_cells_were_made": "Learned potentials (NEPs) cooled 6 melts of about 132 atoms (starting temperature 3200 to 3600 K) at 7.6 to 29 K/ps, at the stated density. Of several coolings of each, the amorphous one of lowest energy was annealed by the learned potential PET-MAD. The amorphous ones were 1 from NEP89 and 5 from the NEP fitted to PBEsol. VASP, in r²SCAN+rVV10 without spin, then relaxed each glass's atoms at 0 K. Springs hindered gas molecules from forming while it was hot. The density is an input. So fast a quench leaves far more dangling bonds than a real film has, and the composition may really crystallise or unmix.", "cell": "Number 1 of 6. One cell's values scatter about the glass's.", "atoms_in_the_cell": {"H": 46, "N": 36, "Si": 50}, "structure": {"method": "A learned potential's quench, last relaxed in r²SCAN+rVV10 by our DFT code.", "cubic_cell_side_angstrom": 11.566, "positions_angstrom": {"H": [[9.57, 2.76, 7.1], [5.29, 3.39, 6.79], [6.07, 10.73, 11.23], [6.88, 1.87, 8.07], [2.95, 10.48, 1.64], [11.27, 0.25, 3.72], [0.53, 1.63, 11.01], [3.88, 4.79, 10.76], [4.39, 3.34, 8.95], [3.71, 11.12, 9.41], [7.99, 9.84, 8.1], [2.74, 1.53, 8.87], [6.39, 8.43, 11.36], [3.29, 1.47, 6.95], [9.03, 11.09, 3.59], [11.46, 5.55, 11.04], [1.96, 11.4, 11.13], [5.18, 5.9, 2.52], [11.1, 9.63, 5.31], [5.27, 7.24, 6.68], [10.09, 1.17, 8.71], [7.6, 5.5, 6.91], [5.83, 9.28, 9.01], [4.62, 6.9, 10.66], [0.52, 0.31, 8.44], [3.02, 0.87, 2.58], [6.01, 9.88, 6.68], [7.83, 2.53, 1.1], [3.25, 10.68, 7.18], [2.8, 5.34, 1.12], [8.55, 7.77, 10.64], [4.91, 5.7, 8.47], [7.75, 9.93, 1.18], [5.36, 0.75, 2.57], [1.78, 3.19, 9.97], [6.11, 5.59, 0.72], [9.13, 7.67, 4.15], [9.1, 5.24, 8.78], [7.83, 7.28, 8.51], [2.96, 3.24, 2.35], [10.96, 3.55, 9.83], [9.38, 1.8, 10.88], [8.68, 1.71, 5.85], [9.74, 6.51, 1.85], [6.23, 4.23, 10.16], [8.36, 5.79, 0.11]], "N": [[2.96, 5.92, 6.64], [9.15, 2.5, 3.45], [0.51, 2.73, 7.65], [3.44, 7.85, 8.52], [2.79, 9.94, 6.64], [6.97, 0.51, 4.54], [7.01, 9.26, 4.16], [6.99, 6.33, 4.44], [9.85, 6.96, 6.86], [7.0, 3.43, 4.74], [10.82, 0.43, 6.29], [10.94, 7.52, 9.46], [0.63, 6.66, 1.73], [0.95, 7.73, 7.24], [1.97, 0.51, 4.97], [3.03, 7.84, 1.84], [3.59, 9.24, 11.06], [0.36, 5.16, 6.12], [11.31, 7.05, 4.33], [4.54, 7.77, 4.18], [5.29, 9.41, 1.97], [1.56, 9.74, 9.11], [4.58, 1.95, 4.78], [7.99, 4.74, 2.45], [4.64, 4.87, 4.77], [10.6, 9.68, 7.71], [7.39, 7.49, 2.01], [11.4, 4.4, 3.01], [1.98, 7.02, 10.85], [11.44, 2.58, 5.04], [1.94, 9.02, 4.22], [9.48, 4.84, 4.91], [1.03, 5.35, 8.74], [2.27, 6.04, 3.88], [2.39, 3.44, 5.52], [4.4, 10.64, 4.37]], "Si": [[4.84, 3.75, 10.35], [7.75, 7.72, 3.69], [10.4, 3.54, 4.09], [2.91, 7.65, 3.57], [2.13, 6.65, 0.96], [4.24, 6.64, 7.54], [0.61, 5.91, 3.26], [10.9, 7.98, 7.81], [2.73, 10.42, 4.98], [0.48, 1.79, 0.94], [10.05, 10.46, 6.26], [10.33, 9.45, 2.45], [1.36, 6.05, 7.22], [0.68, 3.67, 9.1], [10.2, 10.47, 10.7], [8.9, 0.59, 0.05], [11.06, 3.89, 1.26], [5.34, 6.21, 3.95], [0.23, 0.89, 4.93], [10.71, 7.5, 1.33], [3.45, 7.69, 10.24], [10.53, 6.07, 5.54], [0.57, 6.39, 10.05], [7.88, 4.85, 4.18], [8.01, 10.65, 4.55], [2.75, 1.95, 1.62], [7.95, 1.99, 4.62], [2.6, 10.38, 10.29], [4.59, 1.81, 0.09], [6.22, 0.76, 8.81], [0.78, 3.51, 6.13], [6.58, 0.55, 11.14], [2.19, 8.81, 7.79], [8.55, 6.2, 7.79], [10.6, 1.76, 7.45], [5.3, 0.58, 4.03], [6.73, 8.85, 1.17], [6.54, 10.16, 8.04], [4.03, 1.18, 9.5], [3.0, 5.04, 5.14], [5.31, 9.28, 3.73], [7.45, 5.9, 1.28], [3.04, 1.82, 5.54], [3.72, 9.29, 1.24], [10.84, 11.31, 1.21], [9.98, 8.17, 10.77], [0.01, 10.58, 8.9], [5.4, 3.42, 5.3], [8.84, 3.3, 1.89], [0.19, 8.71, 4.02]]}}, "density": {"method": "It's an input.", "g_per_cm3": 2.1}, "pressure": {"method": "The static pressure at that density, in r²SCAN+rVV10 by our DFT code.", "known_error": "It was within 1.5 GPa of VASP's in 19 films. It depends on the quench, and isn't a prediction of a deposited film's stress.", "gpa": 0.2}, "thermal_conductivity": {"method": "Calculated by the harmonic theory of Allen and Feldman, in r²SCAN+rVV10 without spin, by our plane-wave PAW DFT code. That relaxed the cell's atoms again at its volume, to 0.003 eV/Å, and found its force constants by perturbation theory, at 500 eV and the k-point (¼, ¼, ¼). They were interpolated to 4×4×4 wavevectors, with the long-ranged forces of the Born charges. A mode's diffusivity sums its couplings to the others by the heat flux, and we gave that sum's delta function a Gaussian's standard deviation of 1.6 meV, which is four spacings of the lower half of the modes. The modes have Bose–Einstein statistics, and the structure is frozen at every temperature. Anharmonicity, the long free paths of sound waves, any electrons' heat and a film's interfaces are left out.", "known_error": "It failed its check, and can read far too low. For 17 films of silicon nitride, silicon and carbon at room temperature, it gave a median 0.7 of the measured value, and 0.4 to 1.0 for eight in ten. It told them apart no better than one constant does. Hydrogenated silicon came out at a third of the measured value, and a bulk diamond-like carbon at under a tenth. Three carbon films read 0.8 to 1.5 at room temperature, and 0.4 to 0.9 at 100 K.", "at_300_k_w_per_m_k": 0.68, "along_x_y_and_z_at_300_k_w_per_m_k": [0.677, 0.776, 0.586], "by_temperature_w_per_m_k": {"100 K": 0.312, "150 K": 0.446, "200 K": 0.546, "250 K": 0.621, "300 K": 0.68, "400 K": 0.76, "500 K": 0.81, "600 K": 0.842}}, "dielectric_response": {"method": "Perturbation theory in r²SCAN+rVV10 by our DFT code, on a shifted 2×2×2 mesh, with the ions' part from the harmonic modes at Γ. One soft mode can dominate that part in a cell.", "known_error": "These weren't checked against measurements, and defect levels in a quenched cell's gap can inflate them. In 16 cells the electronic constant was a median 7% above that of a method in VASP, and the static one 11%.", "electronic_dielectric_constant": 4.83, "static_dielectric_constant": 7.7, "mean_born_charges_e": {"H": -0.45, "N": -2.56, "Si": 2.26}}, "run_times": ["r²SCAN+rVV10 relaxation, perturbation theory with a field and Allen–Feldman sums in our DFT code (132 atoms): 1,832 s on 16 vCPUs (AMD EPYC)."]}